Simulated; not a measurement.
{"formula": "C28H20CoN8O12", "space_group": "C2", "property": "relaxed structure and formation energy", "method": {"name": "r²SCAN+rVV10", "program": "dft", "known_error": "On molecular and organic crystals with hydrogen in our tests, none with a Hubbard U, it put 14 formation energies 0.1 eV per atom below their measured enthalpies, and made volumes 5% too small, on average. Its competing phases and elements may have used one too. Put on one zero, their energies agreed within 0.13 meV per atom in nine of ten, but about one magnetic run in fifty ended in another state."}, "notes": ["DFT took every step of the relaxation. No distortion of lower symmetry was looked for, except any that an order of spins or orbitals brings, so the crystal may be unstable against one.", "The hull is built from a list of measured and predicted phases of these elements, in the same method. Most of those were relaxed by a learned potential and then loosely by DFT, which in a few left the potential's cell as it was.", "In our tests the cohesive energies of 22 transition metals missed by 0.4 eV per atom on average, and a compound carries its elements' errors in proportion.", "The formation energy leaves out zero-point energy, which matters with so much hydrogen.", "An organic compound can lie far above the hull and still keep, since its bonds change only over high barriers.", "The groups are judged by their atoms' distances, and leave out bonds to metals.", "A label such as C1 counts that element's sites, in the structure's order.", "The formation energy is relative to ferromagnetic fcc Co (lower in r²SCAN+rVV10 than its usual form), graphite, O₂ molecules, N₂ molecules and H₂ molecules.", "Our list of phases has no other structure of this formula, so none was compared.", "Without a U, the gap in r²SCAN+rVV10 of a compound with moments on an open d shell can be several times too narrow.", "r²SCAN+rVV10 can choose the wrong magnetic order, or give one to a crystal that really has none."], "caution": "Some of these results are doubtful; see the notes after them.", "values": {"formation_energy_eV_per_atom": -0.162, "energy_above_hull_meV_per_atom": 407, "cohesive_energy_eV_per_atom": 5.09, "band_gap_eV": 0.74, "gap_is_direct": true, "least_direct_gap_eV": 0.74, "density_g_per_cm3": 1.69, "volume_Å3_per_atom": 10.22, "magnetic_order": "ferromagnetic", "kind_of_order_is_decided_in_this_method": false, "net_moment_μB_per_formula_unit": 3.0, "covalent_groups_of_non_metals_per_formula_unit": {"C14H14N4": 1, "C7H3N2O6": 2}, "dimensions_of_bonding": 1, "is_polar": true, "nearest_neighbours_Å": {"C–H": 1.08, "O–N": 1.22, "C–O": 1.26, "C–N": 1.32, "C–C": 1.37, "Co–N": 2.03}, "neighbours": {"Co": "2 N at 2.03 Å and 4 O (2 at 2.12 and 2 at 2.19 Å)", "C1, C2, C10, C11 and C14": "1 H at 1.08 Å and 2 C at 1.38 to 1.40 Å (C–C–C 116 to 121°)", "C3 and C9": "3 C at 1.39 to 1.51 Å", "C4": "1 H at 1.08 Å and 2 N at 1.32 and 1.34 Å (N–C–N 111°)", "C5": "2 H at 1.09 Å (106° apart), 1 N at 1.45 Å and 1 C at 1.51 Å (N–C–C 114°)", "C6": "2 O at 1.26 Å (121° apart) and 1 C at 1.49 Å", "C7 and C8": "1 H at 1.08 Å, 1 C at 1.37 Å and 1 N at 1.38 Å (C–C–N 106 to 109°)", "C12 and C13": "2 C at 1.38 to 1.39 Å and 1 N at 1.46 to 1.47 Å", "O1 and O2": "1 C at 1.26 Å and 1 Co at 2.12 to 2.19 Å (C–O–Co 87 to 90°)", "O3, O4, O5 and O6": "1 N at 1.22 to 1.23 Å", "N1": "2 C at 1.32 and 1.38 Å (106° apart) and 1 Co at 2.03 Å", "N2": "3 C (1 at 1.34, 1 at 1.38 and 1 at 1.45 Å)", "N3 and N4": "2 O at 1.22 to 1.23 Å (124° apart) and 1 C at 1.46 to 1.47 Å", "H1, H2, H3, H4, H5, H6, H7, H8, H9 and H10": "1 C at 1.08 to 1.09 Å"}, "lowest_mixture_of_other_formulas": [{"formula": "C", "share_of_atoms": 0.339}, {"formula": "NH4CH2O2N", "space_group": "Ibam", "share_of_atoms": 0.299, "formation_energy_eV_per_atom": -0.731, "structure_is_from": "the Materials Project"}, {"formula": "NH4HCO3", "space_group": "Pccn", "share_of_atoms": 0.254, "formation_energy_eV_per_atom": -0.965, "structure_is_from": "the Materials Project"}, {"formula": "CoCO3", "space_group": "R-3c", "share_of_atoms": 0.072, "formation_energy_eV_per_atom": -1.426, "structure_is_from": "the Materials Project"}, {"formula": "N2", "space_group": "P4_2/mnm", "share_of_atoms": 0.036, "formation_energy_eV_per_atom": -0.047, "structure_is_from": "the Materials Project"}], "energy_above_that_mixture_meV_per_atom": 407}, "structure": {"cell": {"a": 21.456, "b": 6.297, "c": 10.77, "beta": 104.29}, "sites": [["Co", "2a", 0, -0.0039, 0], ["C", "4c", 0.0176, 0.4742, 0.4536], ["C", "4c", 0.0172, 0.8545, 0.4534], ["C", "4c", 0.0353, 0.6638, 0.4061], ["C", "4c", 0.0377, 0.3728, 0.1568], ["C", "4c", 0.0724, 0.6744, 0.3041], ["C", "4c", 0.0821, 0.812, 0.9138], ["C", "4c", 0.1228, 0.1754, 0.1966], ["C", "4c", 0.1363, 0.3463, 0.2769], ["C", "4c", 0.1257, 0.6956, 0.8493], ["C", "4c", 0.1385, 0.7858, 0.7404], ["C", "4c", 0.1521, 0.4997, 0.8933], ["C", "4c", 0.1775, 0.6786, 0.6767], ["C", "4c", 0.191, 0.3984, 0.8259], ["C", "4c", 0.2046, 0.4823, 0.7164], ["O", "4c", 0.055, 0.9787, 0.8616], ["O", "4c", 0.0705, 0.7393, 0.0149], ["O", "4c", 0.1676, 0.9557, 0.5331], ["O", "4c", 0.2047, 0.1151, 0.9659], ["O", "4c", 0.2204, 0.6771, 0.5], ["O", "4c", 0.241, 0.6156, 0.1791], ["N", "4c", 0.0609, 0.1939, 0.122], ["N", "4c", 0.0818, 0.4704, 0.2493], ["N", "4c", 0.1896, 0.7784, 0.5621], ["N", "4c", 0.2204, 0.1948, 0.8745], ["H", "4c", 0.0094, 0.4375, 0.8847], ["H", "4c", 0.0312, 0.3249, 0.4178], ["H", "4c", 0.0304, 1.0027, 0.4157], ["H", "4c", 0.0469, 0.7768, 0.2263], ["H", "4c", 0.1196, 0.7466, 0.3404], ["H", "4c", 0.1175, 0.9372, 0.706], ["H", "4c", 0.1527, 0.0419, 0.1866], ["H", "4c", 0.1433, 0.4286, 0.9789], ["H", "4c", 0.1783, 0.3925, 0.3492], ["H", "4c", 0.2344, 0.399, 0.6646]], "relaxed_in": "r²SCAN+rVV10", "before_relaxation": {"source": "a measured one from the Crystallography Open Database", "space_group": "C2", "cell": {"a": 22.432, "b": 6.256, "c": 11.1, "beta": 99.85}, "sites": [["Co", "2a", 0, 0, 0], ["C", "4c", 0.0153, 0.4734, 0.4511], ["C", "4c", 0.0163, 0.8318, 0.4537], ["C", "4c", 0.0338, 0.6505, 0.4051], ["C", "4c", 0.0361, 0.3699, 0.1601], ["C", "4c", 0.0707, 0.6638, 0.3046], ["C", "4c", 0.0823, 0.8058, 0.9095], ["C", "4c", 0.1136, 0.1722, 0.176], ["C", "4c", 0.1268, 0.3338, 0.2547], ["C", "4c", 0.1274, 0.7041, 0.8419], ["C", "4c", 0.1378, 0.7938, 0.7327], ["C", "4c", 0.1557, 0.5194, 0.8847], ["C", "4c", 0.178, 0.6952, 0.6713], ["C", "4c", 0.1955, 0.4273, 0.8194], ["C", "4c", 0.2079, 0.5084, 0.7114], ["O", "4c", 0.057, 0.9564, 0.8626], ["O", "4c", 0.0712, 0.7354, 0.004], ["O", "4c", 0.1671, 0.9624, 0.5262], ["O", "4c", 0.2116, 0.1453, 0.9561], ["O", "4c", 0.2183, 0.6914, 0.495], ["O", "4c", 0.2354, 0.6566, 0.1847], ["N", "4c", 0.0554, 0.1948, 0.1159], ["N", "4c", 0.0774, 0.4623, 0.2437], ["N", "4c", 0.1892, 0.7924, 0.5562], ["N", "4c", 0.2268, 0.23, 0.869], ["H", "4c", 0.0026, 0.4244, 0.8645], ["H", "4c", 0.0231, 0.3435, 0.4164], ["H", "4c", 0.0269, 0.9621, 0.4229], ["H", "4c", 0.0519, 0.7662, 0.2443], ["H", "4c", 0.1106, 0.7177, 0.3385], ["H", "4c", 0.1178, 0.9178, 0.7022], ["H", "4c", 0.1398, 0.0619, 0.164], ["H", "4c", 0.1482, 0.458, 0.9568], ["H", "4c", 0.1632, 0.3544, 0.3075], ["H", "4c", 0.2347, 0.442, 0.668]]}}, "measured": ["Measured at an unlisted temperature: a = 22.432 Å, b = 6.256 Å, c = 11.100 Å and β = 99.85° (Inorganica Chimica Acta, 2013; COD 1512815). The relaxed volume is 8.1% smaller. In the measured cell, the relaxed fractional coordinates put the farthest atom 0.58 Å from its measured place. One C atom's 2 nearest O in the measured crystal lie at a mean of 1.19 Å, and in the relaxed one the same atoms lie at a mean of 1.26 Å. One C atom's 3 nearest C in the measured crystal lie at a mean of 1.39 Å, and in the relaxed one the same atoms lie at a mean of 1.43 Å. Either the calculation or the measurement may be at fault, since published coordinates are often much less sure than the cell."], "notes_on_the_results": {"notes": ["Another state ties with parallel spins, which are shown by convention.", "The lowest orders that were compared lie within 1 meV per magnetic atom of each other, so in this method the crystal would order only below about 10 K, if at all, unless other pairs of spins couple more strongly.", "Its volume ends 8% smaller than in the measured structure from which it began. The calculation leaves out thermal and zero-point expansion.", "The strongest bonds, judged by their lengths, form chains, and the shortest contact between those is H–H at 2.03 Å. Between atoms other than H it is O–O at 2.87 Å.", "Started from a learned potential's guess instead, DFT ends with 33 of the 69 atoms over 0.15 Å from the places that are given, by up to 0.63 Å for O, in a cell that is strained by up to 8%. That is 40 meV lower for all 69 atoms together, though on another k-mesh.", "The magnetic order is undecided, since the lowest states are too close to rank with confidence.", "The band gap is direct, at Γ. Both edges of the gap belong to the minority spin. The valence bands are as high at the zone-boundary point k = (1, 0, −0.5), to within 0.01 eV. Here k is in the reciprocal axes of the conventional cell."]}, "run_times": {"relaxation_and_ground_state": ["The learned potential PET-OMat, first guess at the structure, which DFT may not use (69 atoms): 33 s on 4 vCPUs (Intel Xeon).", "r²SCAN+rVV10 single point, 30 runs: from 26 s (69 atoms, 36 k-points, light settings) to 3.0 min (69 atoms, 72 k-points, spin-polarised) on 16 vCPUs, summing to 35 min.", "r²SCAN+rVV10 relaxation, 12 runs (spin-polarised): from 45 s (69 atoms, 16 k-points, 2 steps) to 6.2 min (69 atoms, 24 k-points, 18 steps) on 16 vCPUs (AMD EPYC), summing to 32 min.", "r²SCAN+rVV10 single point with band energies, 2 runs (69 atoms, 72 k-points, spin-polarised): 2.3 min (bands at 32 k-points) and 3.5 min (bands at 64 k-points) on 16 vCPUs (AMD EPYC).", "Together these used 20 vCPU-hours."]}}